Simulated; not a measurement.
{"material": "Zn on ZnSe(001)", "family": "semiconductors under one contact", "design": {"semiconductor": "ZnSe", "face": "(001)", "contact": "Zn"}, "name": "Zn on ZnSe(001)", "semiconductor": "ZnSe", "semiconductor_face": "(001)", "contact": "Zn", "contact_structure": "hcp", "contact_space_group": "P6_3/mmc", "spin": "none, so any magnetic order is left out", "terminating_element": null, "segregated_element": null, "method": "Periodic cells of alternating semiconductor and contact, each with two interfaces and its own orientation of the contact, which takes the strain. The learned potential PET-MAD chose each cell's endings and arrangement. Our DFT code then relaxed all but the semiconductor's middle in r²SCAN (PAW, 480 eV). A barrier joins r²SCAN's Fermi level to the bulk's HSE06 band edges through the electrostatic potential in that middle, with spin–orbit coupling in the valence edge. It and the interface energy are means of the cell's two interfaces. The interface energy is against the bulk semiconductor and the strained contact, whose strain energy is r²SCAN's, at the chemical potentials given, which are in the middle of any range that is left free, and against the pure element for any added atoms. What any stress in that crystal adds to their difference is taken out. The comparison with measurements doesn't test that strain energy. The interface energy with no reservoir has each cell at the potentials that favour it least, of those that the two crystals allow. A relaxation has settled once its forces are under 0.12 eV/Å and the next step promises under 0.03 eV, or once they are under 0.35 eV/Å and two steps have gained under 0.03 eV.", "check_against_measurements": {"summary": "The calculated electron barriers were compared with 84 published values, for cleanly laid metals and a few silicides on 16 semiconductors, and their difference between two semiconductors under one contact was 0.42 eV off (root mean square), or 0.38 eV without two partly finished cases. Diamond, SiC, GaN and ZnO were then set aside, as their barriers had been 0.6 to 1.2 eV off in separate checks of changing the contact, and on the other eleven it was 0.30 eV off, against 0.58 eV for predicting none, with barriers that were 0.16 eV too low on average, and nearly 0.4 eV on ZnS, ZnTe and CdTe. The difference between two contacts on one III–V crystal was worse than predicting none, and so was that between two nitrides or other such compounds on Si or Ge. On Ge, counting a later comparison, six of the seven contacts that were calculated under 0.35 eV measure 0.49 to 0.60. The ordered alloys, InAs, GaSb, AlSb, AlP, BP, BAs, BeTe, CdSe, the polar faces of CdS, compound contacts on any of these but Si and Ge, hole barriers, interface energies and the effect of changing the face are unchecked.", "properties": {"electron barrier": {"bar": "missed, with an error in a change of 0.42 eV, against a bar of 0.40 and 1.50 for predicting no change, once two partly finished cases are counted", "least_change_taken_as_resolved": "0.45 eV"}}, "failed": {"a barrier's change between two contacts on one III–V crystal": "an error in a change of 0.22 eV, against a bar of 0.40 and 0.17 for predicting no change", "a barrier's change between two nitrides or other such compounds on Si or Ge": "an error in a change of 0.36 eV, against a bar of 0.40 and 0.26 for predicting no change"}}, "notes": ["every interface is clean and at 0 K; the search lets the outer 3 to 4 Å of each crystal mix, which for a reactive metal can take up most or all of the contact, as that may be only 11 Å thick", "the search is short and can miss the lowest arrangement, and the barriers have no image lowering or band bending", "the k-mesh is shifted to leave out the zone's centre, so states at a band's very edge aren't sampled; a negative barrier means that the Fermi level lies in the band, and its size is rough", "VASP supplied the band edges' small steps from the k-mesh to the true extrema, and the spin–orbit shift"], "caution": "Some of these results are doubtful; see the notes after them.", "electron_barrier_eV": 0.64, "hole_barrier_eV": 1.65, "hse06_band_gap_eV": 2.29, "interface_energy_J_per_m2": 0.63, "interface_energy_with_no_reservoir_J_per_m2": 0.63, "values_are": "means over the cells", "cells_without_a_result": 0, "barrier_standard_error_eV": 0.07, "barrier_standard_error_is": "from the 0.14 eV by which such a contact's cells usually scatter", "chemical_potentials_against_the_elements_eV": {"Zn": 0.0, "Se": -1.7}, "cells": [{"contact_face": "(0001)", "contact_strains_percent": [0.4, -5.6], "area_angstrom2": 96.3, "formula": "Se48Zn173", "electron_barrier_eV": 0.66, "hole_barrier_eV": 1.63, "interface_energy_J_per_m2": 0.52, "k_mesh": [4, 4, 1], "largest_force_eV_per_angstrom": 0.063, "relaxation_settled": true, "thickest_mixed_layer_angstrom": 0.0, "contact_atoms": 119, "contact_atoms_over_3.6_angstrom_from_the_semiconductors": 86, "structure_from_the_learned_potential": {"lattice_angstrom": [[4.007, 8.015, 0.0], [-8.015, 8.015, 0.0], [0.778, 1.788, 42.956]], "species": ["Zn", "Zn", "Zn", "Zn", "Zn", "Zn", "Zn", "Zn", "Zn", "Zn", "Zn", "Zn", "Zn", "Zn", "Zn", "Zn", "Zn", "Zn", "Zn", "Zn", "Zn", "Zn", "Zn", "Zn", "Zn", "Zn", "Zn", "Zn", "Zn", "Zn", "Zn", "Zn", "Zn", "Zn", "Zn", "Zn", "Zn", "Zn", "Zn", "Zn", "Se", "Se", "Se", "Se", "Se", "Se", "Zn", "Zn", "Zn", "Zn", "Zn", "Zn", "Se", "Se", "Se", "Se", "Se", "Se", "Zn", "Zn", "Zn", "Zn", "Zn", "Zn", "Se", "Se", "Se", "Se", "Se", "Se", "Zn", "Zn", "Zn", "Zn", "Zn", "Zn", "Se", "Se", "Se", "Se", "Se", "Se", "Zn", "Zn", "Zn", "Zn", "Zn", "Zn", "Se", "Se", "Se", "Se", "Se", "Se", "Zn", "Zn", "Zn", "Zn", "Zn", "Zn", "Se", "Se", "Se", "Se", "Se", "Se", "Zn", "Zn", "Zn", "Zn", "Zn", "Zn", "Se", "Se", "Se", "Se", "Se", "Se", "Zn", "Zn", "Zn", "Zn", "Zn", "Zn", "Se", "Se", "Se", "Se", "Se", "Se", "Zn", "Zn", "Zn", "Zn", "Zn", "Zn", "Zn", "Zn", "Zn", "Zn", "Zn", "Zn", "Zn", "Zn", "Zn", "Zn", "Zn", "Zn", "Zn", "Zn", "Zn", "Zn", "Zn", "Zn", "Zn", "Zn", "Zn", "Zn", "Zn", "Zn", "Zn", "Zn", "Zn", "Zn", "Zn", "Zn", "Zn", "Zn", "Zn", "Zn", "Zn", "Zn", "Zn", "Zn", "Zn", "Zn", "Zn", "Zn", "Zn", "Zn", "Zn", "Zn", "Zn", "Zn", "Zn", "Zn", "Zn", "Zn", "Zn", "Zn", "Zn", "Zn", "Zn", "Zn", "Zn", "Zn", "Zn", "Zn", "Zn", "Zn", "Zn", "Zn", "Zn", "Zn", "Zn", "Zn", "Zn", "Zn", "Zn", "Zn", "Zn", "Zn", "Zn", "Zn", "Zn", "Zn", "Zn", "Zn", "Zn", "Zn", "Zn"], "cartesian_positions_angstrom": [[1.851, 6.128, -18.154], [-1.689, 9.002, -18.016], [-6.756, 9.895, -18.061], [-1.406, 2.339, -18.239], [-4.888, 5.201, -18.112], [-2.27, 4.708, -17.626], [-0.625, 6.633, -17.432], [0.055, 10.818, -17.458], [-3.492, 13.678, -18.042], [-4.214, 9.491, -17.478], [-3.292, 7.105, -17.371], [1.077, 8.478, -17.367], [3.582, 8.002, -17.368], [-5.185, 11.878, -17.339], [-5.871, 7.562, -17.352], [0.269, 4.197, -17.358], [-2.491, 11.428, -17.244], [-3.73, 4.389, -15.354], [-0.466, 8.175, -15.272], [-3.983, 10.972, -15.145], [1.249, 10.034, -15.058], [-4.924, 13.363, -15.091], [-3.008, 8.627, -15.029], [-0.184, 1.57, -15.114], [-4.686, 6.723, -14.983], [-1.146, 3.92, -15.051], [-2.084, 6.254, -15.06], [-3.224, 15.185, -15.107], [-5.64, 9.101, -14.766], [0.497, 5.823, -14.73], [1.47, 3.441, -14.991], [-1.363, 10.502, -14.884], [2.19, 7.685, -14.756], [-2.306, 12.85, -14.679], [-4.201, 7.99, -12.772], [-0.535, 12.017, -12.853], [-3.832, 12.011, -12.791], [0.143, 4.044, -12.782], [0.415, 8.032, -12.841], [3.859, 8.059, -12.809], [-4.031, 5.961, -11.375], [-4.006, 9.998, -11.342], [0.017, 10.024, -11.399], [0.041, 6.05, -11.332], [0.006, 2.039, -11.345], [-4.016, 14.036, -11.35], [-2.006, 6.008, -9.935], [-1.975, 9.982, -9.92], [-2.014, 2.037, -9.914], [-6.007, 10.023, -9.891], [-6.016, 6.009, -9.904], [2.023, 6.016, -9.875], [-2.002, 12.003, -8.528], [-2.008, 7.995, -8.515], [2.011, 8.041, -8.512], [-2.001, 4.026, -8.512], [-6.011, 8.012, -8.508], [-6.006, 12.022, -8.495], [0.003, 8.018, -7.086], [-0.004, 12.021, -7.086], [4.008, 8.02, -7.074], [-3.995, 12.017, -7.078], [-4.008, 8.012, -7.076], [0.001, 4.014, -7.073], [0.0, 2.009, -5.671], [0.0, 6.019, -5.673], [-0.001, 10.019, -5.675], [-4.009, 6.006, -5.674], [-4.006, 10.016, -5.671], [-4.006, 14.024, -5.675], [-6.011, 6.011, -4.25], [-6.011, 10.018, -4.25], [2.004, 6.011, -4.25], [-2.004, 2.004, -4.25], [-2.004, 6.011, -4.25], [-2.004, 10.018, -4.25], [-6.011, 8.014, -2.834], [-6.011, 12.022, -2.834], [2.004, 8.014, -2.834], [-2.004, 4.007, -2.834], [-2.004, 8.014, -2.834], [-2.004, 12.022, -2.834], [-4.007, 4.007, -1.417], [-4.007, 8.014, -1.417], [-4.007, 12.022, -1.417], [-8.014, 8.014, -1.417], [0.0, 4.007, -1.417], [0.0, 8.014, -1.417], [-4.007, 6.011, 0.0], [-4.007, 10.018, 0.0], [-4.007, 14.025, 0.0], [0.0, 2.004, 0.0], [0.0, 6.011, 0.0], [0.0, 10.018, 0.0], [-2.004, 2.004, 1.417], [-2.004, 6.011, 1.417], [-2.004, 10.018, 1.417], [-6.011, 6.011, 1.417], [-6.011, 10.018, 1.417], [2.004, 6.011, 1.417], [-2.004, 4.007, 2.834], [-2.004, 8.014, 2.834], [-2.004, 12.022, 2.834], [-6.011, 8.014, 2.834], [-6.011, 12.022, 2.834], [2.004, 8.014, 2.834], [-8.014, 8.014, 4.25], [0.0, 4.007, 4.25], [0.0, 8.014, 4.25], [-4.007, 4.007, 4.25], [-4.007, 8.014, 4.25], [-4.007, 12.022, 4.25], [-0.014, 2.005, 5.685], [0.01, 6.006, 5.672], [-0.024, 10.026, 5.67], [-4.012, 6.004, 5.689], [-3.974, 10.031, 5.682], [-4.027, 14.011, 5.679], [-5.988, 10.038, 7.038], [-2.03, 13.972, 7.069], [1.994, 5.971, 7.096], [-1.98, 5.98, 7.072], [-2.048, 2.03, 7.07], [-1.987, 10.09, 7.119], [-1.982, 8.028, 8.47], [-6.017, 8.007, 8.446], [2.021, 8.017, 8.489], [1.939, 3.965, 8.563], [-2.021, 3.996, 8.551], [-1.976, 12.063, 8.659], [0.03, 0.579, 9.843], [-4.015, 7.567, 9.815], [0.022, 7.767, 9.902], [-4.077, 12.162, 9.986], [-3.933, 4.661, 10.064], [-0.063, 3.525, 10.08], [-0.215, 5.851, 11.597], [-2.914, 6.336, 11.735], [-0.988, 1.755, 11.814], [2.423, 5.449, 11.869], [-5.497, 6.877, 11.963], [-6.413, 9.291, 11.871], [1.441, 7.778, 12.153], [-1.216, 8.249, 12.173], [-2.087, 10.614, 12.106], [-3.055, 12.995, 12.203], [-4.727, 11.086, 12.318], [0.494, 10.144, 12.328], [-3.778, 8.739, 12.217], [-4.02, 15.405, 12.549], [-1.924, 4.073, 12.236], [0.746, 3.647, 12.625], [-0.55, 12.528, 12.744], [-1.493, 6.337, 14.123], [-4.171, 6.797, 14.289], [0.244, 1.646, 14.26], [1.066, 5.871, 14.26], [-4.303, 13.463, 14.509], [0.162, 8.289, 14.568], [-3.348, 11.134, 14.627], [-0.78, 10.65, 14.76], [1.789, 10.112, 15.483], [-5.035, 9.225, 14.531], [-2.45, 8.681, 14.947], [-6.72, 7.39, 15.043], [-0.593, 4.007, 14.898], [2.688, 7.756, 14.996], [-5.99, 11.562, 15.143], [-3.124, 4.525, 15.002], [-1.798, 13.039, 15.427], [2.329, 5.635, 16.855], [1.427, 8.033, 17.262], [0.476, 10.379, 17.916], [-1.142, 8.503, 17.255], [-2.169, 10.939, 17.125], [-3.176, 13.189, 18.16], [-4.038, 15.496, 17.472], [-0.842, 1.823, 18.1], [-1.842, 4.202, 17.273], [-0.44, 12.785, 17.676], [-5.489, 7.078, 17.387], [-6.471, 9.418, 16.783], [0.724, 3.756, 17.465], [-0.221, 6.134, 17.786], [-2.76, 6.582, 16.72], [-3.724, 8.905, 17.402], [-4.766, 11.265, 17.586], [-6.015, 11.578, 19.958], [1.021, 5.923, 20.497], [0.071, 8.206, 19.636], [-1.567, 6.336, 20.197], [-2.574, 8.687, 20.528], [-3.444, 11.111, 19.879], [-4.428, 13.456, 20.724], [2.702, 7.772, 19.801], [1.755, 10.082, 20.564], [-0.899, 10.542, 20.087], [-1.71, 12.967, 20.645], [-6.763, 7.237, 19.864], [0.456, 1.604, 20.647], [-0.564, 3.953, 19.718], [-3.169, 4.383, 19.823], [-4.115, 6.806, 19.66], [-5.136, 9.183, 19.629], [2.305, 5.746, 23.179], [1.291, 8.036, 22.249], [0.457, 10.418, 22.792], [-1.228, 8.555, 23.181], [-2.174, 10.895, 22.354], [-3.078, 13.234, 23.256], [-4.011, 15.598, 22.36], [-0.982, 1.927, 23.117], [-1.922, 4.278, 22.157], [-0.466, 12.804, 23.141], [-5.429, 7.115, 22.23], [-6.344, 9.465, 23.119], [0.703, 3.788, 22.305], [-0.317, 6.154, 22.919], [-2.868, 6.683, 22.427], [-3.817, 9.03, 23.075], [-4.717, 11.357, 22.415]]}, "structure_relaxed_in_r2scan": {"lattice_angstrom": [[4.007, 8.015, 0.0], [-8.015, 8.015, 0.0], [0.837, 1.806, 43.088]], "species": ["Zn", "Zn", "Zn", "Zn", "Zn", "Zn", "Zn", "Zn", "Zn", "Zn", "Zn", "Zn", "Zn", "Zn", "Zn", "Zn", "Zn", "Zn", "Zn", "Zn", "Zn", "Zn", "Zn", "Zn", "Zn", "Zn", "Zn", "Zn", "Zn", "Zn", "Zn", "Zn", "Zn", "Zn", "Zn", "Zn", "Zn", "Zn", "Zn", "Zn", "Se", "Se", "Se", "Se", "Se", "Se", "Zn", "Zn", "Zn", "Zn", "Zn", "Zn", "Se", "Se", "Se", "Se", "Se", "Se", "Zn", "Zn", "Zn", "Zn", "Zn", "Zn", "Se", "Se", "Se", "Se", "Se", "Se", "Zn", "Zn", "Zn", "Zn", "Zn", "Zn", "Se", "Se", "Se", "Se", "Se", "Se", "Zn", "Zn", "Zn", "Zn", "Zn", "Zn", "Se", "Se", "Se", "Se", "Se", "Se", "Zn", "Zn", "Zn", "Zn", "Zn", "Zn", "Se", "Se", "Se", "Se", "Se", "Se", "Zn", "Zn", "Zn", "Zn", "Zn", "Zn", "Se", "Se", "Se", "Se", "Se", "Se", "Zn", "Zn", "Zn", "Zn", "Zn", "Zn", "Se", "Se", "Se", "Se", "Se", "Se", "Zn", "Zn", "Zn", "Zn", "Zn", "Zn", "Zn", "Zn", "Zn", "Zn", "Zn", "Zn", "Zn", "Zn", "Zn", "Zn", "Zn", "Zn", "Zn", "Zn", "Zn", "Zn", "Zn", "Zn", "Zn", "Zn", "Zn", "Zn", "Zn", "Zn", "Zn", "Zn", "Zn", "Zn", "Zn", "Zn", "Zn", "Zn", "Zn", "Zn", "Zn", "Zn", "Zn", "Zn", "Zn", "Zn", "Zn", "Zn", "Zn", "Zn", "Zn", "Zn", "Zn", "Zn", "Zn", "Zn", "Zn", "Zn", "Zn", "Zn", "Zn", "Zn", "Zn", "Zn", "Zn", "Zn", "Zn", "Zn", "Zn", "Zn", "Zn", "Zn", "Zn", "Zn", "Zn", "Zn", "Zn", "Zn", "Zn", "Zn", "Zn", "Zn", "Zn", "Zn", "Zn", "Zn", "Zn", "Zn", "Zn", "Zn", "Zn"], "cartesian_positions_angstrom": [[1.834, 6.105, -18.227], [-1.665, 8.987, -17.934], [-6.806, 9.85, -18.132], [-1.397, 2.322, -18.256], [-4.913, 5.192, -18.156], [-2.297, 4.707, -17.681], [-0.652, 6.605, -17.46], [0.048, 10.848, -17.501], [-3.518, 13.664, -18.171], [-4.238, 9.48, -17.767], [-3.317, 7.098, -17.421], [1.011, 8.462, -17.437], [3.565, 7.955, -17.427], [-5.199, 11.856, -17.378], [-5.886, 7.538, -17.362], [0.249, 4.176, -17.349], [-2.535, 11.437, -17.264], [-3.739, 4.405, -15.233], [-0.446, 8.161, -15.14], [-4.01, 10.991, -15.151], [1.244, 10.05, -15.18], [-4.91, 13.368, -15.0], [-3.022, 8.656, -15.052], [-0.18, 1.575, -15.182], [-4.705, 6.751, -15.04], [-1.16, 3.924, -15.025], [-2.094, 6.275, -15.069], [-3.239, 15.222, -15.084], [-5.66, 9.116, -14.705], [0.506, 5.821, -14.804], [1.468, 3.459, -15.002], [-1.358, 10.503, -14.964], [2.176, 7.701, -14.716], [-2.286, 12.854, -14.667], [-4.264, 7.948, -12.78], [-0.821, 12.002, -12.699], [-3.551, 11.996, -12.678], [0.146, 4.066, -12.784], [0.84, 8.054, -12.634], [3.497, 8.066, -12.649], [-4.026, 5.966, -11.36], [-4.01, 9.961, -11.352], [0.007, 10.039, -11.383], [0.025, 6.056, -11.336], [0.023, 2.076, -11.334], [-4.009, 14.035, -11.316], [-2.006, 6.016, -9.938], [-1.981, 9.953, -9.929], [-2.011, 2.084, -9.924], [-5.997, 10.026, -9.901], [-6.008, 6.03, -9.899], [2.01, 5.996, -9.885], [-2.003, 11.997, -8.528], [-2.004, 7.992, -8.491], [2.009, 8.05, -8.525], [-2.001, 4.043, -8.484], [-6.009, 8.024, -8.489], [-6.002, 12.016, -8.478], [0.017, 8.02, -7.092], [-0.015, 12.022, -7.09], [3.996, 8.022, -7.087], [-3.986, 12.02, -7.083], [-4.007, 8.014, -7.073], [0.004, 4.013, -7.071], [-0.001, 2.006, -5.664], [0.004, 6.021, -5.666], [-0.0, 10.02, -5.67], [-4.01, 6.008, -5.666], [-4.004, 10.019, -5.663], [-4.006, 14.029, -5.672], [-6.011, 6.011, -4.25], [-6.011, 10.018, -4.25], [2.004, 6.011, -4.25], [-2.004, 2.004, -4.25], [-2.004, 6.011, -4.25], [-2.004, 10.018, -4.25], [-6.011, 8.014, -2.834], [-6.011, 12.022, -2.834], [2.004, 8.014, -2.834], [-2.004, 4.007, -2.834], [-2.004, 8.014, -2.834], [-2.004, 12.022, -2.834], [-4.007, 4.007, -1.417], [-4.007, 8.014, -1.417], [-4.007, 12.022, -1.417], [-8.014, 8.014, -1.417], [0.0, 4.007, -1.417], [0.0, 8.014, -1.417], [-4.007, 6.011, 0.0], [-4.007, 10.018, 0.0], [-4.007, 14.025, 0.0], [0.0, 2.004, 0.0], [0.0, 6.011, 0.0], [0.0, 10.018, 0.0], [-2.004, 2.004, 1.417], [-2.004, 6.011, 1.417], [-2.004, 10.018, 1.417], [-6.011, 6.011, 1.417], [-6.011, 10.018, 1.417], [2.004, 6.011, 1.417], [-2.004, 4.007, 2.834], [-2.004, 8.014, 2.834], [-2.004, 12.022, 2.834], [-6.011, 8.014, 2.834], [-6.011, 12.022, 2.834], [2.004, 8.014, 2.834], [-8.014, 8.014, 4.25], [0.0, 4.007, 4.25], [0.0, 8.014, 4.25], [-4.007, 4.007, 4.25], [-4.007, 8.014, 4.25], [-4.007, 12.022, 4.25], [-0.012, 2.0, 5.657], [0.011, 6.006, 5.648], [-0.025, 10.026, 5.64], [-4.024, 6.004, 5.676], [-3.978, 10.029, 5.65], [-4.04, 14.011, 5.658], [-5.98, 10.021, 7.017], [-2.057, 13.974, 7.065], [1.986, 5.965, 7.099], [-1.979, 5.975, 7.056], [-2.052, 1.993, 7.047], [-1.994, 10.098, 7.092], [-1.967, 8.04, 8.407], [-6.034, 8.014, 8.43], [2.024, 8.007, 8.474], [1.912, 3.943, 8.51], [-2.043, 3.968, 8.484], [-2.034, 12.052, 8.612], [0.028, 0.722, 9.792], [-3.997, 7.5, 9.703], [0.015, 7.722, 9.848], [-4.152, 12.324, 9.942], [-3.968, 4.785, 9.864], [-0.116, 3.579, 10.032], [-0.195, 5.826, 11.497], [-2.922, 6.307, 11.626], [-0.964, 1.768, 11.827], [2.443, 5.453, 11.864], [-5.5, 6.879, 11.887], [-6.385, 9.297, 11.965], [1.433, 7.786, 12.188], [-1.205, 8.206, 12.12], [-2.111, 10.588, 12.348], [-3.056, 13.002, 12.111], [-4.68, 11.095, 12.456], [0.472, 10.142, 12.374], [-3.79, 8.732, 12.052], [-4.012, 15.41, 12.458], [-1.921, 4.086, 12.337], [0.744, 3.65, 12.58], [-0.533, 12.533, 12.579], [-1.477, 6.256, 14.062], [-4.206, 6.704, 14.177], [0.209, 1.596, 14.283], [1.079, 5.821, 14.206], [-4.272, 13.398, 14.439], [0.16, 8.218, 14.6], [-3.386, 11.041, 14.952], [-0.797, 10.599, 14.901], [1.786, 10.071, 15.518], [-5.036, 9.144, 14.495], [-2.466, 8.591, 14.654], [-6.708, 7.327, 15.078], [-0.583, 3.987, 14.949], [2.688, 7.694, 15.071], [-5.994, 11.516, 15.164], [-3.146, 4.483, 15.016], [-1.79, 12.996, 15.427], [2.363, 5.632, 16.816], [1.449, 8.032, 17.377], [0.435, 10.381, 17.978], [-1.138, 8.564, 17.029], [-2.12, 10.959, 17.448], [-3.126, 13.221, 18.27], [-4.013, 15.497, 17.514], [-0.851, 1.839, 18.105], [-1.853, 4.199, 17.328], [-0.392, 12.842, 17.639], [-5.423, 7.132, 17.51], [-6.477, 9.42, 16.799], [0.734, 3.775, 17.506], [-0.248, 6.169, 17.702], [-2.771, 6.608, 16.671], [-3.749, 8.998, 17.022], [-4.723, 11.301, 17.642], [-5.985, 11.57, 19.976], [1.043, 5.93, 20.516], [0.025, 8.213, 19.658], [-1.566, 6.311, 20.216], [-2.554, 8.69, 20.422], [-3.397, 11.128, 20.015], [-4.407, 13.471, 20.758], [2.708, 7.791, 19.863], [1.754, 10.092, 20.606], [-0.849, 10.547, 20.296], [-1.685, 12.967, 20.767], [-6.712, 7.264, 19.926], [0.47, 1.611, 20.625], [-0.545, 3.949, 19.798], [-3.186, 4.38, 19.844], [-4.127, 6.781, 19.871], [-5.036, 9.184, 19.484], [2.335, 5.759, 23.263], [1.332, 8.048, 22.315], [0.464, 10.441, 22.887], [-1.173, 8.566, 23.222], [-2.136, 10.93, 22.546], [-3.054, 13.281, 23.267], [-3.986, 15.618, 22.378], [-0.964, 1.933, 23.177], [-1.905, 4.279, 22.265], [-0.42, 12.838, 23.266], [-5.384, 7.134, 22.311], [-6.312, 9.475, 23.144], [0.737, 3.777, 22.352], [-0.281, 6.148, 22.975], [-2.815, 6.699, 22.519], [-3.78, 9.048, 23.141], [-4.688, 11.388, 22.456]]}}, {"contact_face": "(10-10)", "contact_strains_percent": [5.9, -3.6], "area_angstrom2": 64.2, "formula": "Se28Zn92", "electron_barrier_eV": 0.67, "hole_barrier_eV": 1.62, "interface_energy_J_per_m2": 0.71, "k_mesh": [6, 2, 1], "largest_force_eV_per_angstrom": 0.074, "relaxation_settled": true, "thickest_mixed_layer_angstrom": 0.0, "contact_atoms": 60, "contact_atoms_over_3.6_angstrom_from_the_semiconductors": 40, "structure_from_the_learned_potential": {"lattice_angstrom": [[4.007, 4.007, 0.0], [-8.015, 8.015, 0.0], [3.557, -1.298, 35.219]], "species": ["Zn", "Zn", "Zn", "Zn", "Zn", "Zn", "Zn", "Zn", "Zn", "Zn", "Zn", "Zn", "Zn", "Zn", "Zn", "Zn", "Zn", "Zn", "Zn", "Zn", "Zn", "Zn", "Zn", "Zn", "Se", "Se", "Se", "Se", "Zn", "Zn", "Zn", "Zn", "Se", "Se", "Se", "Se", "Zn", "Zn", "Zn", "Zn", "Se", "Se", "Se", "Se", "Zn", "Zn", "Zn", "Zn", "Se", "Se", "Se", "Se", "Zn", "Zn", "Zn", "Zn", "Se", "Se", "Se", "Se", "Zn", "Zn", "Zn", "Zn", "Se", "Se", "Se", "Se", "Zn", "Zn", "Zn", "Zn", "Se", "Se", "Se", "Se", "Zn", "Zn", "Zn", "Zn", "Zn", "Zn", "Zn", "Zn", "Zn", "Zn", "Zn", "Zn", "Zn", "Zn", "Zn", "Zn", "Zn", "Zn", "Zn", "Zn", "Zn", "Zn", "Zn", "Zn", "Zn", "Zn", "Zn", "Zn", "Zn", "Zn", "Zn", "Zn", "Zn", "Zn", "Zn", "Zn", "Zn", "Zn", "Zn", "Zn", "Zn", "Zn", "Zn", "Zn"], "cartesian_positions_angstrom": [[-2.519, 6.351, -14.344], [0.045, 5.826, -14.336], [-4.994, 6.819, -14.31], [1.914, 3.998, -14.304], [-3.538, 11.354, -14.251], [-0.107, 1.947, -14.359], [-5.526, 9.353, -14.34], [-1.971, 3.769, -14.368], [-3.007, 8.839, -14.232], [-0.502, 8.355, -14.162], [-1.543, 5.347, -12.23], [1.487, 2.348, -12.244], [-5.972, 7.767, -12.069], [0.912, 4.806, -12.032], [3.508, 4.397, -12.028], [-0.971, 2.901, -12.089], [-2.069, 7.98, -11.976], [-4.088, 5.954, -11.928], [-3.952, 9.807, -11.925], [0.47, 7.342, -11.927], [-2.002, 10.001, -10.148], [-2.247, 6.105, -9.96], [1.927, 5.998, -9.977], [-5.7, 9.936, -9.951], [-2.009, 4.034, -8.549], [2.012, 3.98, -8.536], [-5.993, 7.96, -8.512], [-2.017, 8.065, -8.502], [-8.009, 8.027, -7.083], [-0.0, 4.004, -7.09], [-3.996, 4.0, -7.08], [-4.013, 8.011, -7.053], [-0.001, 2.009, -5.683], [0.002, 6.005, -5.686], [-4.004, 6.002, -5.673], [-4.01, 10.028, -5.677], [-6.011, 6.011, -4.25], [2.004, 2.004, -4.25], [-2.004, 2.004, -4.25], [-2.004, 6.011, -4.25], [-6.011, 8.014, -2.834], [2.004, 4.007, -2.834], [-2.004, 4.007, -2.834], [-2.004, 8.014, -2.834], [0.0, 8.014, -1.417], [-4.007, 8.014, -1.417], [4.007, 4.007, -1.417], [0.0, 4.007, -1.417], [-4.007, 6.011, 0.0], [-4.007, 10.018, 0.0], [0.0, 2.004, 0.0], [0.0, 6.011, 0.0], [-2.004, 2.004, 1.417], [-2.004, 6.011, 1.417], [-2.004, 10.018, 1.417], [2.004, 2.004, 1.417], [-2.004, 4.007, 2.834], [-2.004, 8.014, 2.834], [-6.011, 8.014, 2.834], [2.004, 4.007, 2.834], [4.007, 4.007, 4.25], [0.0, 4.007, 4.25], [0.0, 8.014, 4.25], [-4.007, 8.014, 4.25], [-0.008, 2.004, 5.687], [0.01, 6.008, 5.686], [-3.998, 6.008, 5.672], [-4.024, 10.023, 5.674], [-6.013, 6.025, 7.044], [1.989, 2.002, 7.088], [-2.001, 2.003, 7.101], [-1.992, 6.0, 7.078], [-5.946, 7.996, 8.517], [-2.067, 8.036, 8.483], [2.026, 3.993, 8.547], [-2.026, 4.017, 8.552], [-3.911, 11.712, 9.942], [-4.12, 4.308, 9.927], [0.004, 4.053, 10.004], [-3.973, 8.02, 10.157], [-4.024, 6.097, 11.935], [-1.44, 5.582, 11.882], [-3.855, 9.97, 11.938], [1.527, 2.507, 11.974], [-2.039, 8.11, 12.012], [1.085, 5.121, 12.061], [-5.823, 7.979, 12.046], [-1.017, 3.018, 12.139], [-0.42, 0.532, 12.208], [-3.488, 3.578, 12.19], [-2.381, 6.463, 14.163], [-4.885, 6.985, 14.309], [-0.578, 4.657, 14.303], [-7.419, 7.506, 14.341], [2.009, 4.062, 14.273], [-5.408, 9.533, 14.234], [-2.903, 8.997, 14.294], [0.022, 2.063, 14.345], [-2.616, 2.672, 14.398], [-0.392, 8.495, 14.353], [-3.338, 7.422, 16.457], [-1.524, 5.623, 16.507], [-5.94, 8.027, 16.505], [-0.496, 0.594, 16.54], [0.979, 5.1, 16.458], [-3.944, 10.039, 16.498], [-1.338, 9.436, 16.506], [1.514, 2.586, 16.462], [-1.003, 3.117, 16.524], [-3.519, 3.614, 16.638], [-4.972, 7.051, 18.723], [-2.466, 6.532, 18.716], [-7.496, 7.577, 18.693], [1.955, 4.132, 18.666], [0.089, 5.988, 18.708], [-5.487, 9.576, 18.627], [-2.965, 9.06, 18.665], [-0.06, 2.146, 18.767], [-1.906, 3.991, 18.75], [-4.46, 4.551, 18.784]]}, "structure_relaxed_in_r2scan": {"lattice_angstrom": [[4.007, 4.007, 0.0], [-8.015, 8.015, 0.0], [3.565, -1.315, 34.959]], "species": ["Zn", "Zn", "Zn", "Zn", "Zn", "Zn", "Zn", "Zn", "Zn", "Zn", "Zn", "Zn", "Zn", "Zn", "Zn", "Zn", "Zn", "Zn", "Zn", "Zn", "Zn", "Zn", "Zn", "Zn", "Se", "Se", "Se", "Se", "Zn", "Zn", "Zn", "Zn", "Se", "Se", "Se", "Se", "Zn", "Zn", "Zn", "Zn", "Se", "Se", "Se", "Se", "Zn", "Zn", "Zn", "Zn", "Se", "Se", "Se", "Se", "Zn", "Zn", "Zn", "Zn", "Se", "Se", "Se", "Se", "Zn", "Zn", "Zn", "Zn", "Se", "Se", "Se", "Se", "Zn", "Zn", "Zn", "Zn", "Se", "Se", "Se", "Se", "Zn", "Zn", "Zn", "Zn", "Zn", "Zn", "Zn", "Zn", "Zn", "Zn", "Zn", "Zn", "Zn", "Zn", "Zn", "Zn", "Zn", "Zn", "Zn", "Zn", "Zn", "Zn", "Zn", "Zn", "Zn", "Zn", "Zn", "Zn", "Zn", "Zn", "Zn", "Zn", "Zn", "Zn", "Zn", "Zn", "Zn", "Zn", "Zn", "Zn", "Zn", "Zn", "Zn", "Zn"], "cartesian_positions_angstrom": [[-2.522, 6.361, -14.22], [0.036, 5.833, -14.28], [-4.984, 6.828, -14.236], [1.906, 3.998, -14.252], [-3.536, 11.341, -14.171], [-0.104, 1.926, -14.303], [-5.499, 9.37, -14.238], [-1.975, 3.771, -14.269], [-2.999, 8.845, -14.203], [-0.496, 8.381, -14.103], [-1.507, 5.364, -12.195], [1.472, 2.357, -12.215], [-5.958, 7.792, -12.099], [0.926, 4.816, -12.024], [3.504, 4.413, -12.069], [-0.956, 2.912, -12.076], [-2.077, 7.963, -12.008], [-4.098, 5.922, -11.922], [-3.944, 9.838, -11.95], [0.472, 7.339, -11.958], [-2.018, 9.984, -10.187], [-2.321, 6.088, -9.959], [1.949, 5.988, -10.006], [-5.611, 9.942, -9.958], [-2.022, 4.017, -8.552], [2.012, 3.98, -8.538], [-5.999, 7.959, -8.536], [-2.022, 8.056, -8.513], [-8.002, 8.033, -7.104], [-0.006, 4.0, -7.11], [-4.008, 3.99, -7.096], [-4.021, 8.009, -7.08], [-0.002, 2.01, -5.674], [-0.0, 5.999, -5.677], [-4.006, 5.998, -5.668], [-4.011, 10.028, -5.674], [-6.011, 6.011, -4.25], [2.004, 2.004, -4.25], [-2.004, 2.004, -4.25], [-2.004, 6.011, -4.25], [-6.011, 8.014, -2.834], [2.004, 4.007, -2.834], [-2.004, 4.007, -2.834], [-2.004, 8.014, -2.834], [0.0, 8.014, -1.417], [-4.007, 8.014, -1.417], [4.007, 4.007, -1.417], [0.0, 4.007, -1.417], [-4.007, 6.011, 0.0], [-4.007, 10.018, 0.0], [0.0, 2.004, 0.0], [0.0, 6.011, 0.0], [-2.004, 2.004, 1.417], [-2.004, 6.011, 1.417], [-2.004, 10.018, 1.417], [2.004, 2.004, 1.417], [-2.004, 4.007, 2.834], [-2.004, 8.014, 2.834], [-6.011, 8.014, 2.834], [2.004, 4.007, 2.834], [4.007, 4.007, 4.25], [0.0, 4.007, 4.25], [0.0, 8.014, 4.25], [-4.007, 8.014, 4.25], [-0.008, 2.005, 5.684], [0.018, 6.011, 5.687], [-3.993, 6.008, 5.673], [-4.02, 10.025, 5.673], [-6.01, 6.031, 7.078], [1.988, 1.999, 7.114], [-1.996, 2.008, 7.138], [-1.982, 6.005, 7.108], [-5.937, 8.006, 8.552], [-2.072, 8.04, 8.507], [2.029, 3.989, 8.569], [-2.01, 4.029, 8.586], [-3.906, 11.685, 9.973], [-4.129, 4.366, 9.943], [0.024, 4.044, 10.072], [-3.968, 7.993, 10.231], [-4.011, 6.095, 11.983], [-1.428, 5.592, 11.938], [-3.857, 9.96, 12.01], [1.525, 2.515, 12.094], [-2.035, 8.105, 12.083], [1.085, 5.124, 12.112], [-5.838, 7.943, 12.132], [-1.011, 3.025, 12.194], [-0.425, 0.548, 12.216], [-3.49, 3.562, 12.175], [-2.396, 6.437, 14.183], [-4.882, 6.982, 14.318], [-0.571, 4.659, 14.288], [-7.435, 7.488, 14.313], [2.004, 4.051, 14.263], [-5.404, 9.534, 14.24], [-2.912, 8.988, 14.306], [0.034, 2.063, 14.331], [-2.607, 2.655, 14.359], [-0.403, 8.479, 14.304], [-3.343, 7.446, 16.44], [-1.548, 5.627, 16.483], [-5.964, 8.059, 16.415], [-0.51, 0.591, 16.438], [0.979, 5.099, 16.415], [-3.971, 10.052, 16.428], [-1.353, 9.452, 16.446], [1.497, 2.587, 16.429], [-1.018, 3.1, 16.443], [-3.533, 3.611, 16.546], [-4.981, 7.034, 18.584], [-2.485, 6.552, 18.658], [-7.491, 7.574, 18.534], [1.951, 4.126, 18.554], [0.078, 5.994, 18.608], [-5.483, 9.566, 18.506], [-2.953, 9.07, 18.56], [-0.056, 2.156, 18.612], [-1.905, 3.993, 18.617], [-4.459, 4.555, 18.655]]}}, {"contact_face": "(0001)", "contact_strains_percent": [5.6, 1.7], "area_angstrom2": 96.3, "formula": "Se42Zn138", "electron_barrier_eV": 0.59, "hole_barrier_eV": 1.7, "interface_energy_J_per_m2": 0.67, "k_mesh": [4, 2, 1], "largest_force_eV_per_angstrom": 0.074, "relaxation_settled": true, "thickest_mixed_layer_angstrom": 0.0, "contact_atoms": 90, "contact_atoms_over_3.6_angstrom_from_the_semiconductors": 60, "structure_from_the_learned_potential": {"lattice_angstrom": [[-8.015, 0.0, 0.0], [-4.007, -12.022, 0.0], [1.31, 4.771, 35.212]], "species": ["Zn", "Zn", "Zn", "Zn", "Zn", "Zn", "Zn", "Zn", "Zn", "Zn", "Zn", "Zn", "Zn", "Zn", "Zn", "Zn", "Zn", "Zn", "Zn", "Zn", "Zn", "Zn", "Zn", "Zn", "Zn", "Zn", "Zn", "Zn", "Zn", "Zn", "Zn", "Zn", "Zn", "Zn", "Zn", "Zn", "Se", "Se", "Se", "Se", "Se", "Se", "Zn", "Zn", "Zn", "Zn", "Zn", "Zn", "Se", "Se", "Se", "Se", "Se", "Se", "Zn", "Zn", "Zn", "Zn", "Zn", "Zn", "Se", "Se", "Se", "Se", "Se", "Se", "Zn", "Zn", "Zn", "Zn", "Zn", "Zn", "Se", "Se", "Se", "Se", "Se", "Se", "Zn", "Zn", "Zn", "Zn", "Zn", "Zn", "Se", "Se", "Se", "Se", "Se", "Se", "Zn", "Zn", "Zn", "Zn", "Zn", "Zn", "Se", "Se", "Se", "Se", "Se", "Se", "Zn", "Zn", "Zn", "Zn", "Zn", "Zn", "Se", "Se", "Se", "Se", "Se", "Se", "Zn", "Zn", "Zn", "Zn", "Zn", "Zn", "Zn", "Zn", "Zn", "Zn", "Zn", "Zn", "Zn", "Zn", "Zn", "Zn", "Zn", "Zn", "Zn", "Zn", "Zn", "Zn", "Zn", "Zn", "Zn", "Zn", "Zn", "Zn", "Zn", "Zn", "Zn", "Zn", "Zn", "Zn", "Zn", "Zn", "Zn", "Zn", "Zn", "Zn", "Zn", "Zn", "Zn", "Zn", "Zn", "Zn", "Zn", "Zn", "Zn", "Zn", "Zn", "Zn", "Zn", "Zn", "Zn", "Zn", "Zn", "Zn", "Zn", "Zn", "Zn", "Zn", "Zn", "Zn", "Zn", "Zn"], "cartesian_positions_angstrom": [[-3.984, -9.959, -14.4], [-5.314, -2.791, -14.384], [-3.987, -5.194, -14.387], [-2.66, -2.786, -14.385], [-2.658, -7.584, -14.352], [-5.318, -7.587, -14.351], [-3.987, -0.36, -14.354], [-6.678, -9.979, -14.356], [-9.31, -9.983, -14.349], [-9.326, -5.183, -14.319], [-6.667, -0.377, -14.334], [-1.309, -0.378, -14.325], [-6.664, -5.182, -14.33], [-7.99, -2.728, -14.336], [-7.994, -7.557, -14.242], [-10.726, -10.779, -12.221], [-5.28, -10.766, -12.216], [-2.695, -1.121, -12.181], [-5.3, -1.127, -12.177], [-6.654, -3.529, -12.157], [-1.324, -3.522, -12.154], [-2.714, -5.943, -12.151], [-5.276, -5.941, -12.147], [-9.367, -8.32, -12.087], [-6.628, -8.321, -12.091], [-3.99, -3.56, -12.058], [-3.989, -8.345, -12.038], [-8.002, -5.906, -11.941], [-8.009, -10.757, -11.921], [-8.008, -1.119, -11.854], [-9.765, -9.98, -10.019], [-6.268, -9.982, -10.016], [-6.213, -2.024, -9.993], [-1.808, -2.024, -9.995], [-9.48, -6.022, -9.91], [-6.538, -6.021, -9.904], [-10.009, -12.008, -8.55], [-6.017, -12.009, -8.551], [-1.965, -4.001, -8.519], [-6.043, -3.999, -8.517], [-9.974, -8.029, -8.507], [-6.049, -8.029, -8.507], [-4.004, -4.014, -7.102], [-12.02, -11.988, -7.102], [-4.005, -8.014, -7.097], [-4.005, -0.03, -7.09], [-8.012, -3.975, -7.035], [-8.012, -8.044, -7.022], [-8.014, -6.007, -5.671], [-8.014, -1.965, -5.675], [-4.007, -6.012, -5.696], [-4.007, -2.021, -5.686], [-8.014, -10.054, -5.666], [-4.007, -10.004, -5.684], [-6.011, -10.018, -4.25], [-6.011, -6.011, -4.25], [-10.018, -10.018, -4.25], [-2.004, -6.011, -4.25], [-2.004, -2.004, -4.25], [-6.011, -2.004, -4.25], [-6.011, -8.014, -2.834], [-6.011, -4.007, -2.834], [-10.018, -8.014, -2.834], [-2.004, -4.007, -2.834], [-2.004, 0.0, -2.834], [-6.011, 0.0, -2.834], [0.0, 0.0, -1.417], [-4.007, -8.014, -1.417], [-4.007, 0.0, -1.417], [-8.014, -8.014, -1.417], [-8.014, -4.007, -1.417], [-4.007, -4.007, -1.417], [-4.007, -10.018, 0.0], [-4.007, -6.011, 0.0], [-8.014, -10.018, 0.0], [-8.014, -6.011, 0.0], [-8.014, -2.004, 0.0], [-4.007, -2.004, 0.0], [-6.011, -2.004, 1.417], [-10.018, -10.018, 1.417], [-2.004, -2.004, 1.417], [-6.011, -10.018, 1.417], [-6.011, -6.011, 1.417], [-2.004, -6.011, 1.417], [-6.011, 0.0, 2.834], [-10.018, -8.014, 2.834], [-2.004, 0.0, 2.834], [-6.011, -8.014, 2.834], [-6.011, -4.007, 2.834], [-2.004, -4.007, 2.834], [-4.007, -4.007, 4.25], [-4.007, 0.0, 4.25], [-8.014, -4.007, 4.25], [0.0, 0.0, 4.25], [-4.007, -8.014, 4.25], [-8.014, -8.014, 4.25], [-4.009, -2.001, 5.689], [-8.016, -10.018, 5.649], [-8.016, -2.006, 5.684], [-4.01, -10.017, 5.669], [-4.01, -6.011, 5.692], [-8.015, -6.017, 5.688], [-10.004, -10.016, 7.042], [-6.03, -10.014, 7.045], [-2.002, -1.998, 7.086], [-6.014, -1.999, 7.087], [-10.017, -6.021, 7.09], [-6.015, -6.022, 7.093], [-10.036, -11.99, 8.512], [-5.996, -11.991, 8.513], [-1.999, -4.008, 8.534], [-6.023, -4.008, 8.537], [-10.028, -8.049, 8.525], [-6.009, -8.05, 8.529], [-8.015, -11.852, 9.934], [-8.02, -8.218, 9.974], [-4.006, -8.619, 9.97], [-4.008, -11.42, 9.978], [-4.01, -4.148, 9.995], [-8.02, -3.864, 10.028], [-8.02, -10.058, 11.87], [-5.356, -10.019, 11.924], [-10.685, -10.014, 11.924], [-2.679, -5.21, 12.065], [-5.355, -5.213, 12.067], [-6.666, -2.819, 12.092], [-1.36, -2.819, 12.09], [-5.388, -0.471, 12.068], [-8.021, -5.299, 12.113], [-2.645, -0.467, 12.071], [-9.403, -7.587, 12.098], [-6.639, -7.588, 12.094], [-4.015, -2.764, 12.122], [-8.02, -0.557, 12.196], [-4.013, -7.493, 12.218], [-9.343, -10.779, 14.192], [-6.698, -10.772, 14.2], [-4.011, -10.754, 14.228], [-5.351, -3.578, 14.334], [-2.677, -3.58, 14.328], [-8.02, -8.401, 14.325], [-9.341, -5.985, 14.332], [-6.7, -5.98, 14.347], [-4.016, -1.169, 14.333], [-5.352, -8.372, 14.326], [-10.691, -8.379, 14.335], [-8.017, -3.569, 14.375], [-4.014, -5.959, 14.353], [-1.341, -1.158, 14.365], [-6.687, -1.159, 14.383], [-6.689, -7.615, 16.526], [-9.348, -7.628, 16.522], [-8.018, -10.024, 16.462], [-4.003, -7.618, 16.542], [-10.687, -10.026, 16.44], [-5.339, -0.378, 16.502], [-5.348, -10.025, 16.424], [-8.015, -0.36, 16.537], [-6.683, -2.789, 16.547], [-2.686, -0.377, 16.486], [-1.338, -2.798, 16.518], [-8.018, -5.193, 16.535], [-4.01, -2.801, 16.526], [-2.672, -5.208, 16.49], [-5.348, -5.202, 16.5], [-6.681, -5.987, 18.686], [-9.353, -5.994, 18.656], [-8.021, -8.406, 18.683], [-4.021, -5.988, 18.669], [-10.69, -8.395, 18.708], [-9.363, -10.785, 18.652], [-5.347, -8.41, 18.666], [-4.005, -10.777, 18.674], [-6.683, -1.17, 18.714], [-6.678, -10.793, 18.646], [-1.34, -1.179, 18.659], [-8.007, -3.567, 18.725], [-4.02, -1.178, 18.665], [-2.674, -3.582, 18.68], [-5.356, -3.573, 18.704]]}, "structure_relaxed_in_r2scan": {"lattice_angstrom": [[-8.015, 0.0, 0.0], [-4.007, -12.022, 0.0], [1.315, 4.811, 35.193]], "species": ["Zn", "Zn", "Zn", "Zn", "Zn", "Zn", "Zn", "Zn", "Zn", "Zn", "Zn", "Zn", "Zn", "Zn", "Zn", "Zn", "Zn", "Zn", "Zn", "Zn", "Zn", "Zn", "Zn", "Zn", "Zn", "Zn", "Zn", "Zn", "Zn", "Zn", "Zn", "Zn", "Zn", "Zn", "Zn", "Zn", "Se", "Se", "Se", "Se", "Se", "Se", "Zn", "Zn", "Zn", "Zn", "Zn", "Zn", "Se", "Se", "Se", "Se", "Se", "Se", "Zn", "Zn", "Zn", "Zn", "Zn", "Zn", "Se", "Se", "Se", "Se", "Se", "Se", "Zn", "Zn", "Zn", "Zn", "Zn", "Zn", "Se", "Se", "Se", "Se", "Se", "Se", "Zn", "Zn", "Zn", "Zn", "Zn", "Zn", "Se", "Se", "Se", "Se", "Se", "Se", "Zn", "Zn", "Zn", "Zn", "Zn", "Zn", "Se", "Se", "Se", "Se", "Se", "Se", "Zn", "Zn", "Zn", "Zn", "Zn", "Zn", "Se", "Se", "Se", "Se", "Se", "Se", "Zn", "Zn", "Zn", "Zn", "Zn", "Zn", "Zn", "Zn", "Zn", "Zn", "Zn", "Zn", "Zn", "Zn", "Zn", "Zn", "Zn", "Zn", "Zn", "Zn", "Zn", "Zn", "Zn", "Zn", "Zn", "Zn", "Zn", "Zn", "Zn", "Zn", "Zn", "Zn", "Zn", "Zn", "Zn", "Zn", "Zn", "Zn", "Zn", "Zn", "Zn", "Zn", "Zn", "Zn", "Zn", "Zn", "Zn", "Zn", "Zn", "Zn", "Zn", "Zn", "Zn", "Zn", "Zn", "Zn", "Zn", "Zn", "Zn", "Zn", "Zn", "Zn", "Zn", "Zn", "Zn", "Zn"], "cartesian_positions_angstrom": [[-3.999, -9.974, -14.37], [-5.32, -2.781, -14.343], [-3.992, -5.188, -14.35], [-2.662, -2.777, -14.335], [-2.662, -7.577, -14.314], [-5.318, -7.578, -14.312], [-3.996, -0.366, -14.328], [-6.675, -9.991, -14.307], [-9.318, -9.986, -14.298], [-9.328, -5.188, -14.297], [-6.669, -0.399, -14.28], [-1.31, -0.395, -14.286], [-6.651, -5.202, -14.31], [-8.004, -2.741, -14.279], [-7.996, -7.561, -14.224], [-10.732, -10.761, -12.189], [-5.268, -10.761, -12.188], [-2.699, -1.113, -12.156], [-5.278, -1.121, -12.145], [-6.646, -3.544, -12.145], [-1.328, -3.542, -12.143], [-2.708, -5.93, -12.103], [-5.271, -5.937, -12.096], [-9.358, -8.321, -12.078], [-6.629, -8.315, -12.087], [-3.997, -3.558, -12.073], [-3.989, -8.349, -12.062], [-8.01, -5.904, -11.949], [-8.005, -10.745, -11.916], [-8.003, -1.116, -11.853], [-9.666, -9.993, -10.006], [-6.334, -9.993, -10.012], [-6.276, -2.004, -10.001], [-1.702, -1.998, -9.997], [-9.331, -6.012, -9.852], [-6.669, -6.017, -9.866], [-10.012, -12.003, -8.541], [-6.02, -12.003, -8.54], [-1.971, -3.981, -8.531], [-6.044, -3.986, -8.53], [-9.985, -8.029, -8.518], [-6.047, -8.032, -8.517], [-4.007, -4.007, -7.131], [-12.022, -11.971, -7.113], [-4.007, -8.01, -7.124], [-4.009, -0.036, -7.1], [-8.014, -3.966, -7.057], [-8.016, -8.044, -7.046], [-8.015, -6.004, -5.667], [-8.015, -1.957, -5.666], [-4.008, -6.007, -5.697], [-4.008, -2.023, -5.674], [-8.015, -10.053, -5.656], [-4.008, -9.994, -5.672], [-6.011, -10.018, -4.25], [-6.011, -6.011, -4.25], [-10.018, -10.018, -4.25], [-2.004, -6.011, -4.25], [-2.004, -2.004, -4.25], [-6.011, -2.004, -4.25], [-6.011, -8.014, -2.834], [-6.011, -4.007, -2.834], [-10.018, -8.014, -2.834], [-2.004, -4.007, -2.834], [-2.004, 0.0, -2.834], [-6.011, 0.0, -2.834], [0.0, 0.0, -1.417], [-4.007, -8.014, -1.417], [-4.007, 0.0, -1.417], [-8.014, -8.014, -1.417], [-8.014, -4.007, -1.417], [-4.007, -4.007, -1.417], [-4.007, -10.018, 0.0], [-4.007, -6.011, 0.0], [-8.014, -10.018, 0.0], [-8.014, -6.011, 0.0], [-8.014, -2.004, 0.0], [-4.007, -2.004, 0.0], [-6.011, -2.004, 1.417], [-10.018, -10.018, 1.417], [-2.004, -2.004, 1.417], [-6.011, -10.018, 1.417], [-6.011, -6.011, 1.417], [-2.004, -6.011, 1.417], [-6.011, 0.0, 2.834], [-10.018, -8.014, 2.834], [-2.004, 0.0, 2.834], [-6.011, -8.014, 2.834], [-6.011, -4.007, 2.834], [-2.004, -4.007, 2.834], [-4.007, -4.007, 4.25], [-4.007, 0.0, 4.25], [-8.014, -4.007, 4.25], [0.0, 0.0, 4.25], [-4.007, -8.014, 4.25], [-8.014, -8.014, 4.25], [-4.007, -2.0, 5.68], [-8.016, -10.019, 5.64], [-8.013, -2.005, 5.68], [-4.008, -10.017, 5.665], [-4.008, -6.011, 5.689], [-8.013, -6.016, 5.68], [-9.999, -10.016, 7.061], [-6.033, -10.017, 7.061], [-2.004, -1.996, 7.101], [-6.009, -1.994, 7.103], [-10.011, -6.028, 7.107], [-6.016, -6.031, 7.111], [-10.034, -11.992, 8.522], [-5.997, -11.995, 8.517], [-1.994, -4.008, 8.534], [-6.011, -4.008, 8.536], [-10.026, -8.047, 8.529], [-6.01, -8.052, 8.533], [-8.014, -11.792, 9.944], [-8.022, -8.266, 9.981], [-4.008, -8.668, 9.965], [-4.011, -11.36, 9.959], [-4.002, -4.176, 10.007], [-8.009, -3.876, 10.026], [-8.017, -10.077, 11.877], [-5.366, -10.01, 11.963], [-10.675, -10.036, 11.96], [-2.661, -5.223, 12.048], [-5.359, -5.214, 12.052], [-6.667, -2.836, 12.102], [-1.358, -2.832, 12.091], [-5.396, -0.479, 12.069], [-8.016, -5.326, 12.085], [-2.636, -0.481, 12.067], [-9.393, -7.585, 12.109], [-6.635, -7.585, 12.094], [-4.013, -2.775, 12.111], [-8.02, -0.555, 12.156], [-4.013, -7.509, 12.174], [-9.347, -10.776, 14.204], [-6.695, -10.78, 14.202], [-4.011, -10.77, 14.208], [-5.349, -3.58, 14.303], [-2.672, -3.582, 14.296], [-8.015, -8.392, 14.276], [-9.346, -5.981, 14.319], [-6.682, -5.982, 14.324], [-4.013, -1.134, 14.305], [-5.35, -8.406, 14.285], [-10.681, -8.405, 14.291], [-8.019, -3.566, 14.322], [-4.013, -5.958, 14.309], [-1.352, -1.162, 14.333], [-6.677, -1.172, 14.344], [-6.683, -7.62, 16.499], [-9.354, -7.62, 16.516], [-8.019, -10.019, 16.436], [-4.012, -7.62, 16.498], [-10.69, -10.016, 16.45], [-5.342, -0.372, 16.499], [-5.344, -10.017, 16.442], [-8.013, -0.376, 16.5], [-6.678, -2.79, 16.525], [-2.683, -0.38, 16.482], [-1.342, -2.793, 16.493], [-8.019, -5.209, 16.505], [-4.012, -2.785, 16.484], [-2.677, -5.209, 16.483], [-5.338, -5.206, 16.502], [-6.684, -5.972, 18.702], [-9.348, -5.971, 18.689], [-8.021, -8.392, 18.668], [-4.012, -5.978, 18.673], [-10.698, -8.378, 18.703], [-9.36, -10.766, 18.679], [-5.34, -8.377, 18.668], [-4.008, -10.772, 18.676], [-6.683, -1.152, 18.714], [-6.686, -10.769, 18.66], [-1.332, -1.152, 18.666], [-8.016, -3.562, 18.704], [-4.01, -1.17, 18.655], [-2.678, -3.564, 18.68], [-5.344, -3.563, 18.701]]}}, {"contact_face": "(0001)", "contact_strains_percent": [5.1, -4.2], "area_angstrom2": 96.3, "formula": "Se42Zn144", "electron_barrier_eV": 0.62, "hole_barrier_eV": 1.67, "interface_energy_J_per_m2": 0.61, "rough_electron_barriers_at_the_semiconductors_upper_and_lower_faces_from_the_field_in_its_middle_eV": [0.57, 0.67], "k_mesh": [4, 4, 1], "largest_force_eV_per_angstrom": 0.025, "relaxation_settled": true, "thickest_mixed_layer_angstrom": 0.0, "contact_atoms": 96, "contact_atoms_over_3.6_angstrom_from_the_semiconductors": 59, "structure_from_the_learned_potential": {"lattice_angstrom": [[4.007, 8.015, 0.0], [-8.015, 8.015, 0.0], [-0.694, 4.524, 36.031]], "species": ["Zn", "Zn", "Zn", "Zn", "Zn", "Zn", "Zn", "Zn", "Zn", "Zn", "Zn", "Zn", "Zn", "Zn", "Zn", "Zn", "Zn", "Zn", "Zn", "Zn", "Zn", "Zn", "Zn", "Zn", "Zn", "Zn", "Zn", "Zn", "Zn", "Zn", "Zn", "Zn", "Zn", "Zn", "Zn", "Zn", "Zn", "Zn", "Se", "Se", "Se", "Se", "Se", "Se", "Zn", "Zn", "Zn", "Zn", "Zn", "Zn", "Se", "Se", "Se", "Se", "Se", "Se", "Zn", "Zn", "Zn", "Zn", "Zn", "Zn", "Se", "Se", "Se", "Se", "Se", "Se", "Zn", "Zn", "Zn", "Zn", "Zn", "Zn", "Se", "Se", "Se", "Se", "Se", "Se", "Zn", "Zn", "Zn", "Zn", "Zn", "Zn", "Se", "Se", "Se", "Se", "Se", "Se", "Zn", "Zn", "Zn", "Zn", "Zn", "Zn", "Se", "Se", "Se", "Se", "Se", "Se", "Zn", "Zn", "Zn", "Zn", "Zn", "Zn", "Se", "Se", "Se", "Se", "Se", "Se", "Zn", "Zn", "Zn", "Zn", "Zn", "Zn", "Zn", "Zn", "Zn", "Zn", "Zn", "Zn", "Zn", "Zn", "Zn", "Zn", "Zn", "Zn", "Zn", "Zn", "Zn", "Zn", "Zn", "Zn", "Zn", "Zn", "Zn", "Zn", "Zn", "Zn", "Zn", "Zn", "Zn", "Zn", "Zn", "Zn", "Zn", "Zn", "Zn", "Zn", "Zn", "Zn", "Zn", "Zn", "Zn", "Zn", "Zn", "Zn", "Zn", "Zn", "Zn", "Zn", "Zn", "Zn", "Zn", "Zn", "Zn", "Zn", "Zn", "Zn", "Zn", "Zn", "Zn", "Zn", "Zn", "Zn", "Zn", "Zn", "Zn", "Zn"], "cartesian_positions_angstrom": [[-1.474, 8.068, -14.617], [-1.226, 5.55, -14.618], [3.279, 8.579, -14.62], [-3.962, 9.084, -14.511], [-1.72, 10.591, -14.573], [-1.973, 13.075, -14.586], [-6.201, 7.579, -14.503], [-0.995, 3.065, -14.585], [-4.198, 11.586, -14.47], [-6.471, 10.077, -14.481], [1.067, 7.066, -14.396], [-4.451, 14.094, -14.482], [1.302, 4.566, -14.411], [0.759, 9.58, -14.316], [-3.454, 4.067, -14.182], [-3.73, 6.562, -14.261], [-2.27, 9.223, -12.323], [-1.833, 6.758, -12.307], [-2.706, 14.255, -12.273], [-1.397, 1.747, -12.278], [-4.666, 10.262, -12.15], [-6.992, 8.727, -12.122], [0.567, 5.74, -12.076], [2.849, 7.275, -12.101], [0.804, 3.24, -12.083], [-4.889, 12.766, -12.041], [0.292, 8.247, -11.976], [-2.437, 11.765, -12.024], [-4.451, 7.761, -11.926], [-1.583, 4.24, -11.894], [0.061, 10.766, -11.9], [-4.096, 5.258, -11.866], [-6.065, 10.021, -10.008], [2.03, 6.004, -9.963], [-1.46, 10.057, -9.974], [-2.502, 5.983, -9.934], [-5.486, 6.036, -9.925], [1.459, 10.0, -9.918], [-2.004, 8.03, -8.587], [-1.972, 12.036, -8.523], [-6.015, 8.029, -8.53], [-6.007, 12.006, -8.516], [2.011, 8.008, -8.522], [-2.026, 3.992, -8.502], [-3.991, 8.058, -7.096], [-0.016, 7.978, -7.094], [-3.986, 12.018, -7.087], [-0.007, 4.003, -7.078], [-8.011, 8.014, -7.065], [-0.002, 12.025, -7.035], [0.001, 2.006, -5.677], [-0.003, 6.002, -5.676], [-0.004, 9.994, -5.68], [-4.004, 6.042, -5.682], [-4.003, 10.03, -5.674], [-4.007, 14.018, -5.683], [-6.011, 6.011, -4.25], [-6.011, 10.018, -4.25], [2.004, 6.011, -4.25], [-2.004, 2.004, -4.25], [-2.004, 6.011, -4.25], [-2.004, 10.018, -4.25], [-6.011, 8.014, -2.834], [-6.011, 12.022, -2.834], [2.004, 8.014, -2.834], [-2.004, 4.007, -2.834], [-2.004, 8.014, -2.834], [-2.004, 12.022, -2.834], [-4.007, 4.007, -1.417], [-4.007, 8.014, -1.417], [-4.007, 12.022, -1.417], [-8.014, 8.014, -1.417], [0.0, 4.007, -1.417], [0.0, 8.014, -1.417], [-4.007, 6.011, 0.0], [-4.007, 10.018, 0.0], [-4.007, 14.025, 0.0], [0.0, 2.004, 0.0], [0.0, 6.011, 0.0], [0.0, 10.018, 0.0], [-2.004, 2.004, 1.417], [-2.004, 6.011, 1.417], [-2.004, 10.018, 1.417], [-6.011, 6.011, 1.417], [-6.011, 10.018, 1.417], [2.004, 6.011, 1.417], [-2.004, 4.007, 2.834], [-2.004, 8.014, 2.834], [-2.004, 12.022, 2.834], [-6.011, 8.014, 2.834], [-6.011, 12.022, 2.834], [2.004, 8.014, 2.834], [-8.014, 8.014, 4.25], [0.0, 4.007, 4.25], [0.0, 8.014, 4.25], [-4.007, 4.007, 4.25], [-4.007, 8.014, 4.25], [-4.007, 12.022, 4.25], [-0.003, 2.001, 5.69], [0.038, 6.01, 5.668], [0.009, 10.015, 5.68], [-4.012, 6.012, 5.676], [-4.02, 10.021, 5.687], [-4.043, 14.025, 5.677], [-6.045, 6.027, 7.045], [-1.969, 5.993, 7.024], [-2.001, 10.038, 7.057], [-6.019, 10.037, 7.102], [2.002, 9.982, 7.099], [2.001, 6.011, 7.134], [-1.976, 8.002, 8.455], [-6.035, 8.006, 8.521], [-2.002, 12.047, 8.501], [-1.986, 4.011, 8.495], [1.982, 4.003, 8.593], [2.004, 8.009, 8.607], [-3.969, 7.523, 9.825], [-3.986, 4.568, 9.857], [-3.957, 12.169, 9.985], [-0.063, 7.904, 10.008], [-7.979, 7.992, 10.084], [-0.053, 3.975, 10.06], [-4.095, 6.076, 11.819], [-6.786, 9.613, 12.002], [-4.815, 13.645, 11.934], [-1.341, 2.551, 11.987], [-1.825, 7.59, 12.008], [0.715, 6.552, 12.098], [-2.041, 10.097, 12.064], [-1.539, 5.071, 12.046], [-2.295, 12.604, 12.11], [-4.302, 8.608, 12.208], [-6.523, 7.089, 12.169], [0.451, 9.111, 12.228], [-4.549, 11.086, 12.232], [0.197, 11.591, 12.285], [2.918, 8.102, 12.339], [1.046, 4.085, 12.338], [-2.392, 6.245, 14.296], [-4.822, 7.247, 14.501], [-3.124, 13.769, 14.436], [-7.335, 8.262, 14.493], [0.379, 2.733, 14.472], [-2.84, 11.269, 14.455], [-2.104, 3.74, 14.464], [-0.104, 7.75, 14.537], [0.124, 5.257, 14.51], [-5.329, 12.262, 14.572], [-0.339, 10.257, 14.554], [-2.599, 8.749, 14.451], [-5.058, 9.756, 14.62], [-4.588, 4.757, 14.61], [2.4, 6.736, 14.556], [2.162, 9.256, 14.605], [-6.485, 7.084, 16.776], [-4.512, 11.082, 16.978], [-6.751, 9.592, 16.759], [-4.747, 13.592, 16.845], [1.018, 4.083, 16.852], [-1.245, 2.576, 16.836], [3.019, 8.082, 16.919], [0.737, 6.578, 16.866], [-1.52, 5.076, 16.724], [0.499, 9.08, 16.924], [-1.772, 7.575, 16.721], [-4.015, 6.083, 16.886], [0.255, 11.59, 16.964], [-2.013, 10.082, 16.737], [-4.272, 8.575, 17.047], [-2.255, 12.591, 16.774], [-4.691, 7.267, 19.383], [-2.72, 11.271, 19.091], [-4.919, 9.767, 19.415], [-2.977, 13.778, 19.083], [-5.215, 12.255, 19.331], [0.539, 2.748, 19.106], [-7.2, 8.267, 19.11], [2.526, 6.755, 19.202], [0.278, 5.253, 19.204], [2.289, 9.267, 19.278], [0.028, 7.757, 19.247], [-2.24, 6.263, 19.04], [-1.972, 3.754, 19.161], [-0.214, 10.269, 19.255], [-2.452, 8.765, 19.103], [-4.45, 4.767, 19.345]]}, "structure_relaxed_in_r2scan": {"lattice_angstrom": [[4.007, 8.015, 0.0], [-8.015, 8.015, 0.0], [-0.813, 4.545, 36.033]], "species": ["Zn", "Zn", "Zn", "Zn", "Zn", "Zn", "Zn", "Zn", "Zn", "Zn", "Zn", "Zn", "Zn", "Zn", "Zn", "Zn", "Zn", "Zn", "Zn", "Zn", "Zn", "Zn", "Zn", "Zn", "Zn", "Zn", "Zn", "Zn", "Zn", "Zn", "Zn", "Zn", "Zn", "Zn", "Zn", "Zn", "Zn", "Zn", "Se", "Se", "Se", "Se", "Se", "Se", "Zn", "Zn", "Zn", "Zn", "Zn", "Zn", "Se", "Se", "Se", "Se", "Se", "Se", "Zn", "Zn", "Zn", "Zn", "Zn", "Zn", "Se", "Se", "Se", "Se", "Se", "Se", "Zn", "Zn", "Zn", "Zn", "Zn", "Zn", "Se", "Se", "Se", "Se", "Se", "Se", "Zn", "Zn", "Zn", "Zn", "Zn", "Zn", "Se", "Se", "Se", "Se", "Se", "Se", "Zn", "Zn", "Zn", "Zn", "Zn", "Zn", "Se", "Se", "Se", "Se", "Se", "Se", "Zn", "Zn", "Zn", "Zn", "Zn", "Zn", "Se", "Se", "Se", "Se", "Se", "Se", "Zn", "Zn", "Zn", "Zn", "Zn", "Zn", "Zn", "Zn", "Zn", "Zn", "Zn", "Zn", "Zn", "Zn", "Zn", "Zn", "Zn", "Zn", "Zn", "Zn", "Zn", "Zn", "Zn", "Zn", "Zn", "Zn", "Zn", "Zn", "Zn", "Zn", "Zn", "Zn", "Zn", "Zn", "Zn", "Zn", "Zn", "Zn", "Zn", "Zn", "Zn", "Zn", "Zn", "Zn", "Zn", "Zn", "Zn", "Zn", "Zn", "Zn", "Zn", "Zn", "Zn", "Zn", "Zn", "Zn", "Zn", "Zn", "Zn", "Zn", "Zn", "Zn", "Zn", "Zn", "Zn", "Zn", "Zn", "Zn", "Zn", "Zn"], "cartesian_positions_angstrom": [[-1.418, 8.062, -14.602], [-1.203, 5.548, -14.59], [3.327, 8.586, -14.548], [-3.909, 9.064, -14.545], [-1.676, 10.583, -14.544], [-1.94, 13.072, -14.567], [-6.165, 7.574, -14.519], [-0.962, 3.07, -14.506], [-4.161, 11.575, -14.469], [-6.437, 10.074, -14.511], [1.103, 7.067, -14.484], [-4.419, 14.085, -14.48], [1.334, 4.554, -14.457], [0.783, 9.579, -14.343], [-3.448, 4.056, -14.26], [-3.706, 6.541, -14.294], [-2.212, 9.234, -12.235], [-1.873, 6.756, -12.236], [-2.67, 14.264, -12.188], [-1.44, 1.739, -12.16], [-4.62, 10.271, -12.131], [-6.996, 8.734, -12.133], [0.56, 5.736, -12.145], [2.844, 7.258, -12.112], [0.79, 3.242, -12.132], [-4.87, 12.752, -12.047], [0.31, 8.225, -12.109], [-2.387, 11.77, -12.054], [-4.465, 7.776, -12.085], [-1.626, 4.242, -11.896], [0.081, 10.758, -11.861], [-4.097, 5.268, -11.849], [-6.062, 10.033, -10.035], [2.056, 6.006, -9.998], [-1.318, 10.08, -9.851], [-2.664, 5.95, -9.852], [-5.356, 6.028, -9.824], [1.321, 10.021, -9.806], [-2.019, 8.017, -8.576], [-2.019, 12.047, -8.478], [-6.025, 8.055, -8.534], [-6.03, 12.021, -8.541], [1.986, 7.99, -8.523], [-2.017, 3.993, -8.452], [-4.0, 8.077, -7.108], [-0.038, 7.958, -7.103], [-4.026, 12.031, -7.088], [0.001, 4.002, -7.072], [-8.025, 8.017, -7.092], [-0.023, 12.027, -7.03], [0.002, 1.997, -5.667], [-0.001, 5.995, -5.655], [-0.006, 9.985, -5.671], [-4.009, 6.053, -5.67], [-4.01, 10.041, -5.66], [-4.013, 14.032, -5.672], [-6.011, 6.011, -4.25], [-6.011, 10.018, -4.25], [2.004, 6.011, -4.25], [-2.004, 2.004, -4.25], [-2.004, 6.011, -4.25], [-2.004, 10.018, -4.25], [-6.011, 8.014, -2.834], [-6.011, 12.022, -2.834], [2.004, 8.014, -2.834], [-2.004, 4.007, -2.834], [-2.004, 8.014, -2.834], [-2.004, 12.022, -2.834], [-4.007, 4.007, -1.417], [-4.007, 8.014, -1.417], [-4.007, 12.022, -1.417], [-8.014, 8.014, -1.417], [0.0, 4.007, -1.417], [0.0, 8.014, -1.417], [-4.007, 6.011, 0.0], [-4.007, 10.018, 0.0], [-4.007, 14.025, 0.0], [0.0, 2.004, 0.0], [0.0, 6.011, 0.0], [0.0, 10.018, 0.0], [-2.004, 2.004, 1.417], [-2.004, 6.011, 1.417], [-2.004, 10.018, 1.417], [-6.011, 6.011, 1.417], [-6.011, 10.018, 1.417], [2.004, 6.011, 1.417], [-2.004, 4.007, 2.834], [-2.004, 8.014, 2.834], [-2.004, 12.022, 2.834], [-6.011, 8.014, 2.834], [-6.011, 12.022, 2.834], [2.004, 8.014, 2.834], [-8.014, 8.014, 4.25], [0.0, 4.007, 4.25], [0.0, 8.014, 4.25], [-4.007, 4.007, 4.25], [-4.007, 8.014, 4.25], [-4.007, 12.022, 4.25], [-0.005, 2.002, 5.674], [0.039, 6.011, 5.654], [0.014, 10.017, 5.673], [-4.004, 6.01, 5.678], [-4.024, 10.019, 5.673], [-4.043, 14.025, 5.659], [-6.054, 6.026, 7.047], [-1.951, 5.989, 7.046], [-2.004, 10.027, 7.053], [-6.024, 10.049, 7.101], [2.007, 9.974, 7.11], [2.0, 6.01, 7.134], [-1.966, 8.011, 8.458], [-6.053, 8.017, 8.499], [-2.019, 12.031, 8.477], [-1.966, 3.994, 8.501], [1.982, 4.007, 8.574], [2.021, 8.0, 8.595], [-3.992, 7.315, 9.685], [-3.999, 4.734, 9.723], [-3.956, 12.209, 9.962], [-0.054, 7.88, 9.994], [-7.958, 7.906, 10.087], [-0.049, 3.914, 10.071], [-4.036, 6.068, 11.806], [-6.778, 9.609, 11.984], [-4.769, 13.656, 11.91], [-1.298, 2.559, 12.026], [-1.801, 7.568, 12.114], [0.737, 6.55, 12.075], [-2.01, 10.08, 12.116], [-1.536, 5.073, 12.145], [-2.244, 12.591, 12.135], [-4.263, 8.59, 12.11], [-6.466, 7.081, 12.198], [0.486, 9.112, 12.186], [-4.504, 11.068, 12.187], [0.239, 11.584, 12.182], [2.946, 8.098, 12.328], [1.094, 4.086, 12.297], [-2.346, 6.254, 14.513], [-4.781, 7.245, 14.479], [-3.075, 13.775, 14.47], [-7.292, 8.267, 14.481], [0.425, 2.736, 14.47], [-2.806, 11.268, 14.485], [-2.075, 3.746, 14.523], [-0.064, 7.748, 14.483], [0.176, 5.261, 14.502], [-5.29, 12.266, 14.497], [-0.324, 10.26, 14.542], [-2.562, 8.754, 14.523], [-5.05, 9.751, 14.57], [-4.554, 4.76, 14.542], [2.435, 6.742, 14.548], [2.188, 9.265, 14.597], [-6.471, 7.093, 16.827], [-4.49, 11.094, 16.9], [-6.733, 9.6, 16.784], [-4.715, 13.598, 16.786], [1.05, 4.088, 16.817], [-1.23, 2.583, 16.843], [3.02, 8.092, 16.904], [0.771, 6.59, 16.828], [-1.482, 5.091, 16.849], [0.529, 9.092, 16.863], [-1.736, 7.593, 16.843], [-3.996, 6.095, 16.847], [0.27, 11.596, 16.906], [-1.985, 10.101, 16.816], [-4.252, 8.587, 16.936], [-2.22, 12.604, 16.806], [-4.781, 7.269, 19.359], [-2.822, 11.276, 19.142], [-5.023, 9.774, 19.369], [-3.06, 13.783, 19.127], [-5.305, 12.269, 19.237], [0.458, 2.754, 19.121], [-7.294, 8.272, 19.141], [2.444, 6.763, 19.208], [0.194, 5.257, 19.181], [2.2, 9.267, 19.288], [-0.07, 7.759, 19.183], [-2.317, 6.269, 19.188], [-2.067, 3.754, 19.224], [-0.312, 10.267, 19.217], [-2.559, 8.766, 19.18], [-4.558, 4.77, 19.243]]}}], "notes_on_the_results": {"notes": ["in cells 1 and 2 the thin contact has sheared, changed its structure or lost its order, as most atoms in its middle have left its crystal's sites, and the interface energy includes what that gained", "the learned potential has this contact's own cell up to 12% from r²SCAN's, so its choice of cells is less sure", "the calculated gap is 0.2 to 0.4 eV narrower than the measured one"]}, "run_times": ["structure search with the learned potential PET-MAD, 5 runs (120 to 221 atoms): 718 to 1,233 s each on 16 vCPUs (AMD EPYC).", "r²SCAN relaxation in our DFT code, 2 runs (186 to 221 atoms): 173 to 464 s each on 60 vCPUs (AMD EPYC).", "r²SCAN single point in our DFT code (221 atoms): 1,178 s on 60 vCPUs (AMD EPYC).", "r²SCAN relaxation in our DFT code, 2 runs (120 to 180 atoms): 104 to 257 s each on 16 vCPUs (AMD EPYC).", "r²SCAN single point in our DFT code (120 atoms): 163 s on 16 vCPUs (AMD EPYC).", "r²SCAN single point in our DFT code, 2 runs (180 to 186 atoms): 98 to 252 s each on 60 vCPUs (AMD EPYC).", "r²SCAN relaxation of the bulk contact, strained and unstrained, in our DFT code, 4 runs (2 atoms): 522 to 973 s each on 4 vCPUs (Intel Xeon)."]}